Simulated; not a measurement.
{"formula": "Sc2TiO5", "space_group": "Cmc2_1", "property": "Seebeck coefficient against doping and temperature", "of": {"carriers": "holes"}, "method": {"name": "Boltzmann equation at a constant relaxation time, on HSE06's bands with spin–orbit coupling, as our own script fitted them to its levels and r²SCAN's", "program": "The DFT code and BoltzTraP2 26.3.1", "known_error": "In our only tests with gaps over 1 eV in r²SCAN, on three oxides and TiCoSb, whose gaps reach 2.2 eV, it fell short of all 14 measured coefficients, typically by a third. Our checks add no k-points between the lines that a note describes, so a value can occasionally be off by several times what they show, above all where many bands cross near an edge, as in a supercell."}, "notes": ["Each mass is that of one parabolic band with as many holes and the same conductivity or Seebeck coefficient.", "The values without an axis are for grains of all orientations side by side.", "While one sign of carrier conducts, the coefficient depends on how the relaxation time changes with energy, and not on its length. The second set of values has scattering in proportion to the density of states, which in doped crystals missed measurements by more, nearly always falling short, and sometimes had the wrong sign.", "Doping only moves the Fermi level in the static crystal's bands, which is crude at 10²¹ per cm³. Phonon drag and polarons are left out, and whether the crystal can be so doped or so heated isn't calculated.", "The remaining notes are on the crystal's structure and ground state.", "In a wide-gap oxide of Ti, V, Nb, Ta, Mo or W, the gap in r²SCAN is typically 0 to 15% below the measured edge of absorption, by our tests."], "caution": "Some of these results are doubtful; see the notes after them.", "structure": {"cell": {"a": 3.844, "b": 10.14, "c": 10.243}, "sites": [["Sc", "4a", 0, 0.1372, 0], ["Sc", "4a", 0, 0.1943, 0.3129], ["Ti", "4a", 0, 0.1331, 0.6226], ["O", "4a", 0, 0.037, 0.1824], ["O", "4a", 0, 0.054, 0.4551], ["O", "4a", 0, 0.2289, 0.805], ["O", "4a", 0, 0.3008, 0.4958], ["O", "4a", 0, 0.3148, 0.1332]], "relaxed_in": "r²SCAN", "starting_structure": "a calculated one from the Materials Project"}, "values": {"net_doping_per_cm3": [1e+18, 1e+19, 1e+20, 1e+21], "seebeck_coefficient_microvolt_per_K": {"300 K": [605, 408, 222, 88], "600 K": [728, 530, 336, 164], "900 K": [799, 601, 404, 218]}, "seebeck_coefficient_with_scattering_by_density_of_states_microvolt_per_K": {"300 K": [528, 331, 144, 21], "600 K": [635, 437, 242, 72], "900 K": [706, 507, 310, 126]}, "seebeck_coefficient_by_axis_microvolt_per_K": {"a": {"300 K": [603, 406, 226, 132], "600 K": [780, 583, 390, 225], "900 K": [858, 660, 463, 274]}, "b": {"300 K": [629, 432, 246, 114], "600 K": [774, 576, 381, 210], "900 K": [842, 643, 446, 256]}, "c": {"300 K": [601, 404, 218, 76], "600 K": [709, 511, 315, 138], "900 K": [771, 573, 376, 187]}}, "conductivity_over_relaxation_time_1e18_per_ohm_m_s": {"300 K": [0.018, 0.18, 1.7, 13], "600 K": [0.012, 0.12, 1.2, 9.9], "900 K": [0.0086, 0.086, 0.85, 7.6]}, "conductivity_over_relaxation_time_by_axis_1e18_per_ohm_m_s": {"a": {"300 K": [0.0057, 0.056, 0.53, 4.4], "600 K": [0.0047, 0.047, 0.47, 4.5], "900 K": [0.0043, 0.043, 0.43, 4.2]}, "b": {"300 K": [0.0066, 0.066, 0.65, 6.0], "600 K": [0.0059, 0.059, 0.58, 5.5], "900 K": [0.0051, 0.051, 0.51, 4.9]}, "c": {"300 K": [0.043, 0.42, 4.0, 28], "600 K": [0.027, 0.26, 2.6, 20], "900 K": [0.017, 0.16, 1.6, 14]}}, "fermi_level_below_the_valence_band_top_eV": {"300 K": [-0.12, -0.06, 0.01, 0.11], "600 K": [-0.31, -0.19, -0.07, 0.07], "900 K": [-0.53, -0.36, -0.18, 0.02]}, "conductivity_mass_in_electron_masses": {"300 K": [1.5, 1.5, 1.6, 2.2], "600 K": [2.3, 2.3, 2.3, 2.9], "900 K": [3.3, 3.3, 3.3, 3.7]}, "seebeck_mass_in_electron_masses": {"300 K": [2.4, 2.4, 2.5, 3.1], "600 K": [3.1, 3.1, 3.1, 3.5], "900 K": [3.6, 3.6, 3.6, 3.7]}, "highest_power_factor_over_relaxation_time_1e10_W_per_m_K2_s": {"300 K": 11, "600 K": 27, "900 K": 36}, "doping_at_that_power_factor_per_cm3": {"300 K": 5e+20, "600 K": 1e+21, "900 K": 1e+21}, "seebeck_coefficient_at_that_power_factor_microvolt_per_K": {"300 K": 126, "600 K": 164, "900 K": 218}, "gap_of_these_bands_eV": 4.98}, "ground_state": {"method": "r²SCAN", "program": "dft", "energy_above_hull_meV_per_atom": 0, "magnetic_order": "none"}, "notes_on_the_results": {"notes": ["The bands are r²SCAN's, corrected by a fit to HSE06's own levels at 41 k-points. Near the edges the fit misses a point that is left out of it by about 5 meV, on average.", "The bands have a gap of 4.98 eV, against a gap of 3.72 eV in r²SCAN with spin–orbit coupling.", "Within 0.3 eV of their top, the valence bands have maxima at Γ (one valley), at a point near k = (0.27, 0.01, 0.5) (2 valleys, 0.21 eV lower), at the zone-boundary point k = (0.5, 0.5, 0) (2 valleys, 0.25 eV lower) and at a point near k = (0.24, 0, 0) (2 valleys, 0.27 eV lower). Here k is in the reciprocal axes of the conventional cell. Valleys with a barrier of under 15 meV between them count as one. Where two bands cross, the interpolation can make the crossing look like a valley.", "The sums count the calculated bands' states within 1.2 eV of the band edges, with BoltzTraP2's limit on the Fermi function's argument (fd._FD_XMAX) set to 60. For the second set, our script finds the mean squared velocity at each energy in bins of 0.005 meV, on up to eight randomly shifted k-meshes.", "BoltzTraP2 interpolated the bands from 657 k-points that symmetry leaves distinct, and misses further points near the edges by about 1 meV. The crystal's lattice planes lie up to 10.2 Å apart, so each k-point near a band edge was put on a line of 16 across the zone, at right angles to those planes. As a check, the sums were repeated with lines of half as many, and with a Fourier series that is smoother from one line to the next, each time with other random shifts. That changes the given tables of Seebeck coefficients and conductivities by 4% or less, with a coefficient's size taken as at least 86 μV/K and at most 500.", "The highest power factor is sought among the dopings of 10¹⁷ to 10²¹ per cm³ that give the coefficient the carriers' own sign, and leave the Fermi level within 0.5 eV of the gap. At 600 and 900 K it is still rising at one of those limits."]}, "run_times": {"this_property": ["r²SCAN+SOC single point with band energies, 9 runs (16 atoms, 48 k-points): from 19 s (bands at 11 k-points) to 2.0 min (bands at 103 k-points) on 16 vCPUs, summing to 11 min.", "Gaussian-process model of a hybrid's correction to the bands, 3 runs: 2 to 3 s each on 4 vCPUs, summing to 7 s.", "HSE06+SOC single point with band energies, 2 runs (16 atoms, 24 k-points, light settings): 3.6 min (bands at 12 k-points) and 4.8 min (bands at 18 k-points) on 16 vCPUs (AMD EPYC).", "BoltzTraP2, band interpolation and Boltzmann transport, 3 runs (16 atoms, 36 bands): from 37 s (657 irreducible k-points) to 47 s (365 irreducible k-points) on 4 vCPUs (AMD EPYC), summing to 2.2 min.", "BoltzTraP2, band interpolation and search for valleys (16 atoms, 36 bands, 149 irreducible k-points): 3 s on 4 vCPUs (AMD EPYC).", "Together these used 5.4 vCPU-hours."]}}